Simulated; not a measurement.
{"formula": "ErAu", "space_group": "Pm-3m", "property": "relaxed structure and ground state", "method": {"name": "BLYP", "program": "our DFT code", "in_general": "The crystal is relaxed with density functional theory in our DFT code, a plane-wave PAW code, using BLYP, a GGA functional, with spin. DFT starts from a learned potential's guess (PET-MAD or PET-OMat) where that lies near the starting structure, and from the starting structure too where the guess goes far. A few collinear magnetic orders are tried wherever a moment survives, and the relaxation keeps the starting symmetry unless such an order lowers it. All this is at 0 K, for perfectly ordered crystals, without zero-point energy, spin–orbit coupling, a Hubbard U or long-range dispersion forces.", "caveats": ["Holding 4f in the core can leave false steps in formation energy against La and Lu, which keep it in the valence. We haven't measured them in BLYP. A frozen 4f shell overstates the lanthanides' contraction. In our r²SCAN tests against measured cells, insulators' volumes were typically 2% too large with Pr or Nd and 1 to 2% too small with Dy to Tm, against 0.5% too large with Y, La or Lu.", "Our PAW files hold the 4f electrons of Er in the core, as those of a trivalent ion, so its 4f moments and levels are left out unless a method treats that shell by name."]}, "notes": ["Er is calculated as trivalent, with its 4f electrons held in the core, so their moment and levels are left out. Its PAW file is pslibrary's, regenerated by Quantum ESPRESSO 7.5's atomic code with an added f projector that was set by agreement with VASP.", "Holding 4f in the core can leave false steps in formation energy against La and Lu, which keep it in the valence. We haven't measured them in BLYP. A frozen 4f shell overstates the lanthanides' contraction. In our r²SCAN tests against measured cells, insulators' volumes were typically 2% too large with Pr or Nd and 1 to 2% too small with Dy to Tm, against 0.5% too large with Y, La or Lu."], "structure": {"cell": {"a": 3.625}, "sites": [["Er", "1a", 0, 0, 0], ["Au", "1b", 0.5, 0.5, 0.5]], "relaxed_in": "BLYP", "starting_structure": "a measured one from the Crystallography Open Database", "before_relaxation": {"space_group": "Pm-3m", "cell": {"a": 3.535}, "sites": [["Er", "1a", 0, 0, 0], ["Au", "1b", 0.5, 0.5, 0.5]]}}, "values": {"volume_Å3_per_atom": 23.82, "density_g_per_cm3": 12.7, "formation_energy_eV_per_atom": -0.974, "band_gap_eV": 0.0, "magnetic_order_without_4f_moments": "none"}, "measured": ["Measured at an unlisted temperature: a = 3.535 Å (McMasters et al., Journal of the Less Common Metals, 1971; COD 1510124). The relaxed volume is 7.8% larger."], "notes_on_the_results": {"notes": ["Relaxed ErAu: space group Pm-3m, 2 atoms in the primitive cell, 23.82 Å³ per atom, 12.70 g/cm³", "Neighbours: Er has 8 Au at 3.14 Å and 6 Er at 3.63 Å. Au has 8 Er at 3.14 Å [cube]. The shortest Au–Au distance is 3.63 Å.", "Formation energy: −0.974 eV per atom, from hcp Er (space group P6_3/mmc) and fcc Au (space group Fm-3m).", "Magnetism: no moments. No lower state came from starting with parallel spins. Er's 4f moment is left out, since its 4f electrons are held in the core.", "Band gap (BLYP): none, so it is a metal. The density of states at the Fermi level, averaged over about 0.1 eV, is 0.50 per eV per atom."]}, "run_times": {"this_calculation": ["Our DFT code, BLYP single point, 4 runs (2 atoms): from 2 s (256 k-points, spin-polarised) to 2 s (1,024 k-points, spin-polarised, light settings) on 4 vCPUs (AMD EPYC), summing to 8 s.", "Our DFT code, BLYP relaxation, 2 runs (2 atoms): 9 s (2,048 k-points, 7 steps) and 9 s (4,394 k-points, 4 steps) on 4 vCPUs (AMD EPYC).", "Our DFT code, BLYP single point with band energies (2 atoms, 11×11×11 k-mesh, bands at 176 k-points): 3 s on 4 vCPUs (AMD EPYC).", "Together these used 1.9 vCPU-minutes."]}}